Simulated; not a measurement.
{"formula": "RhPt2Au", "space_group": "R-3m", "property": "electric field gradients and quadrupole couplings", "method": {"name": "r²SCAN", "program": "dft", "known_error": "These runs use the DFT code's usual PAW data, as the ground state did."}, "notes": ["The gradients are for atoms at rest. Vzz is the tensor's principal value of largest size. A coupling is the size of eQVzz/h, for the isotope's tabulated quadrupole moment Q (Stone, IAEA, INDC(NDS)-0833, 2021).", "Spin–orbit coupling is left out, which can move the gradients at and beside Pt and Au. In our tests it moved some heavy elements' by next to nothing, and Bi's in Bi₂Se₃ by over half.", "We haven't compared a gradient at Pt with measurement, so the known error doesn't cover it.", "The gradients are those of the magnetic state, whose order, uneven filling of the orbitals or slight distortion can give a site a gradient or an asymmetry that the structure's symmetry forbids. Where it makes a site's atoms differ, the largest is given. An NQR line leaves out the hyperfine field of that order, which would split it.", "The remaining notes are on the crystal's structure and ground state.", "The magnetic orders were compared without spin–orbit coupling, which is strong on Rh, and can change which is lowest.", "r²SCAN can give a metal moments that are too large, or that the real one lacks, and can choose the wrong order."], "caution": "Some of these results are doubtful; see the notes after them.", "values": {"sites": {"Rh": {"Vzz_1e21_V_per_m2": 0.75, "asymmetry": 0.0}, "Pt": {"Vzz_1e21_V_per_m2": 2.61, "asymmetry": 0.0}, "Au": {"Vzz_1e21_V_per_m2": 1.82, "asymmetry": 0.0, "Vzz_axis": "along c", "isotope": "197Au", "quadrupole_coupling_size_MHz": 24.1, "highest_NQR_line_MHz": 12.1}}}, "structure": {"cell": {"a": 2.794, "c": 27.654}, "sites": [["Rh", "3a", 0, 0, 0], ["Pt", "6c", 0, 0, 0.2537], ["Au", "3b", 0, 0, 0.5]], "relaxed_in": "r²SCAN", "starting_structure": "a calculated one from the Alexandria database"}, "ground_state": {"method": "r²SCAN", "program": "dft", "energy_above_hull_meV_per_atom": 48, "magnetic_order": "ferromagnetic", "kind_of_order_is_decided_in_this_method": false}, "notes_on_the_results": {"notes": ["By Löwdin's projections in the DFT code, Au's d orbitals hold 9.73 electrons, and dxy + dx²−y² − (dxz + dyz)/2 − dz² is +0.02, with z along the axis of Vzz. These counts move charge from anions to cations, so they compare only between sites with like neighbours, and to about 0.03 electron. A positive imbalance makes Vzz more positive, but uneven p orbitals, which aren't counted, often outweigh it.", "The gradient at Pt is what is left of large parts that cancel.", "The gradient at Au is less sure than the known error says. Those of linear gold(I) were 11 to 38% too small, and those of square-planar gold(III) up to 1.9 mm/s off, most of all where the measured one is near zero.", "At Rh and Pt, a coarser mesh of k-points may change the gradient by up to a quarter, or by 0.04 × 10²¹ V/m² where it is small.", "The remaining notes are on the crystal's structure and ground state.", "The magnetic order is undecided, since the lowest states are too close to rank with confidence."]}, "run_times": {"this_property": ["r²SCAN single point with electric field gradients (4 atoms, 16,000 k-points, spin-polarised): 70 s on 16 vCPUs (Intel Xeon).", "r²SCAN single point with electric field gradients on a coarser k-mesh as a check (4 atoms, 6,912 k-points, spin-polarised): 56 s on 16 vCPUs (Intel Xeon).", "r²SCAN single point (4 atoms, 3,456 k-points, spin-polarised): 33 s on 16 vCPUs (AMD EPYC).", "Together these used 42 vCPU-minutes."]}}